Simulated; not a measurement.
{"title": "Dissociative adsorption, on bare Mo(110): BCl₃ dissociates at its bond to Cl", "sort": "dissociative adsorption", "process": "Steps of this sort occur in chemical vapour and atomic layer deposition. These molecules and this surface are one of many combinations that were calculated for comparison, and need not be a working process.", "equation": "BCl₃ → BCl₂* + Cl*", "notation": "A star marks what is bound to the surface.", "surface": "bare Mo(110)", "molecules": ["BCl₃, boron trichloride"], "series": [{"series": "on several surfaces: BCl₃ dissociates at its bond to Cl", "what_changes": "the surface", "here": "bare Mo(110)"}, {"series": "on bare Mo(110): MCl₃ dissociates at its bond to Cl", "what_changes": "the central atom M", "here": "B"}, {"series": "on bare Mo(110): BL₃ dissociates at its bond to L", "what_changes": "the ligand L", "here": "Cl"}], "method": {"slab": "The slab was cut from the bulk crystal, with 4 atomic layers. The lowest 2 are held at the bulk's places. The cell has r²SCAN+rVV10's own lattice constants. For this record DFT relaxed all but the 32 held atoms of the slab's 64 (Mo₆₄), in a periodic cell of 10.89 by 10.89 Å at 109° (1.12 nm²) that is 22.5 Å high.", "dft": "Plane-wave PAW DFT in our DFT code, with a cutoff of 510 eV (around which the plane waves fade out), a 3×3 mesh of k-points centred on Γ, Gaussian smearing of 0.2 eV and a dipole correction. Each gas is one molecule in a box, at the same cutoff. Structures were converged on r²SCAN+rVV10's own forces, to 0.03 eV/Å unless a doubt says otherwise, by our optimiser, in which a learned potential only chooses the next point. Each energy is then a single point with a search for lower electronic states, magnetic ones included. The values in rev-vdW-DF2 and RPBE are such single points on r²SCAN+rVV10's structures, and not those methods' own minima or saddles. RPBE has no dispersion term, so can put a state that dispersion binds, as it does a large adsorbed molecule, far too high.", "search": "Paths were searched with the potential PET-MAD (PET-MAD-S 1.6, learned from r²SCAN without spin), with D3(BJ) added. From 4 choices of reacting atoms it relaxed 204 poses with the bonds half made, tried to climb from 16 of them to saddles, and drove the bonds from 20 other starts, and found 27 paths, repeats included. The choices were of these sorts: over one Mo atom; with the molecule's B brought to a Mo atom bonded to ten Mo, and its Cl to a Mo atom bonded to ten Mo. A second learned potential made 126 further searches for saddles and relaxed 200 poses of the adsorbed gas. 9 of the lowest paths were then tried in DFT. The record gives one that runs downhill from the gas if there is one, and otherwise the lowest, preferring those without side reactions. Each saddle has a negative curvature in DFT, and was followed down on both sides. A lower path, or another reaction altogether, may exist. Any barrier between the gas and the path's start wasn't searched for in DFT.", "zero_point_terms": "They are harmonic, from the vibrations of 6 atoms at and around the reacting bonds, with all the others held. Each is for r²SCAN+rVV10's own states, and needn't suit a method whose value is between others.", "warnings": "The optimiser's points go through the program's interface for dynamics, which can warn of a trajectory's energy whenever the search jumps to an unrelated structure. A real change of electronic state at a given structure shows against its single point, and is then listed as a doubt."}, "known_errors": ["This sort of step missed our check against measurements. Against 10 barriers from the gas to the dissociation of H₂, CH₄ and NH₃ on elemental metals, derived from experiments, r²SCAN+rVV10 was off by 0.34 eV on average (55% of their mean size), and too low in 9. Of 24 differences over 0.3 eV between those cases, r²SCAN+rVV10 had the right sign in 24, and was off by 0.26 eV (35%) on average. Most of the references are for a rigid face, where ours relaxes. That of H₂ on Ru is on the way in from the gas, where ours is a later saddle. No precursor was checked.", "In 97 random steps of this kind, searched with one potential, a second search with twice the tries found a path more than 0.1 eV lower, or one with no barrier, in 16, where barriers averaged 0.9 eV. Three slower ones hadn't ended, and neither search can find a mechanism that wasn't among its routes.", "On our structures, mostly of non-metals, VASP's single points repeated 133 of r²SCAN+rVV10's barriers to 0.008 eV on average (1% of their mean size), and 159 reaction energies to 0.012 eV (1%). A finer k-mesh moved such values by under 0.01 eV on average (under 1%), and by 0.17 eV at most.", "Energies are electronic ones, extrapolated to no smearing, with no zero-point, thermal or entropy terms and no spin–orbit coupling. They hold for this slab and coverage, and the slab's size wasn't varied for this case."], "reacting_bonds": {"site_and_mechanism": "with the molecule's B brought to a Mo atom bonded to ten Mo, and its Cl to a Mo atom bonded to ten Mo", "bonds_to_break": ["B65–Cl66"], "pairs_that_the_search_drew_together": ["B65–Mo52", "Cl66–Mo64"]}, "outcome": "One saddle was found on the path.", "values": [{"quantity": "barrier", "definition": "The energy of the saddle less that of the path's start.", "eV": {"r²SCAN+rVV10": 0.07, "rev-vdW-DF2": 0.08, "RPBE": 0.11}, "agreement": "The slab's 2 methods with dispersion span 0.01 eV.", "zero_point_term_to_add_eV": {"r²SCAN+rVV10": -0.02}}, {"quantity": "saddle's energy from the gas", "definition": "The energy of the saddle less that of the reactants apart. It's negative where the saddle lies below the gas's level.", "eV": {"r²SCAN+rVV10": -2.3, "rev-vdW-DF2": -2.07, "RPBE": -0.85}, "agreement": "The slab's 2 methods with dispersion agree on the sign, and span 0.23 eV, or 10% of r²SCAN+rVV10's value. RPBE, without dispersion, has the same sign as r²SCAN+rVV10.", "zero_point_term_to_add_eV": {"r²SCAN+rVV10": -0.03}}, {"quantity": "reverse barrier", "definition": "The energy of the saddle less that of the path's end.", "eV": {"r²SCAN+rVV10": 1.06, "rev-vdW-DF2": 0.96, "RPBE": 0.93}, "agreement": "The slab's 2 methods with dispersion span 0.10 eV, or 9% of r²SCAN+rVV10's value.", "zero_point_term_to_add_eV": {"r²SCAN+rVV10": 0.0}}, {"quantity": "adsorption energy", "definition": "The energy of the path's start less that of the reactants apart. It's negative where the gas binds, before it reacts. Only places near the reacting sites were searched.", "eV": {"r²SCAN+rVV10": -2.37, "rev-vdW-DF2": -2.15, "RPBE": -0.95}, "agreement": "The slab's 2 methods with dispersion agree on the sign, and span 0.22 eV, or 9% of r²SCAN+rVV10's value. RPBE, without dispersion, has the same sign as r²SCAN+rVV10.", "zero_point_term_to_add_eV": {"r²SCAN+rVV10": -0.01}}, {"quantity": "reaction energy", "definition": "The energy of the path's end less that of the reactants apart. It's negative where the step releases energy. The product is the minimum in which this path ends, and may not be the lowest.", "eV": {"r²SCAN+rVV10": -3.36, "rev-vdW-DF2": -3.03, "RPBE": -1.78}, "agreement": "The slab's 2 methods with dispersion agree on the sign, and span 0.33 eV, or 10% of r²SCAN+rVV10's value. RPBE, without dispersion, has the same sign as r²SCAN+rVV10.", "zero_point_term_to_add_eV": {"r²SCAN+rVV10": -0.03}}, {"quantity": "reaction energy to the lowest product found", "definition": "The same equation's energy, to the lowest product of a separate search over sites and conformers, which a learned potential proposed and DFT relaxed. No path to that product was calculated. This case's series take this value. Its route or site, before it relaxed: over one Mo atom. In it B65 is bonded to Cl66, Cl68, Mo59, Mo63 and Mo64; Cl67 is bonded to Mo52, Mo51 and Mo56.", "eV": {"r²SCAN+rVV10": -3.53, "rev-vdW-DF2": -3.19, "RPBE": -1.84}, "agreement": "The slab's 2 methods with dispersion agree on the sign, and span 0.34 eV, or 10% of r²SCAN+rVV10's value. RPBE, without dispersion, has the same sign as r²SCAN+rVV10."}], "rate_constants": {"about": "log₁₀ of rates in s⁻¹ over one saddle at one site, by harmonic transition-state theory. Each takes its method's energies, and r²SCAN+rVV10's quantum vibrations of the atoms that the zero-point terms cover, with those under 50 cm⁻¹ raised to that. The spread is that of the methods with dispersion. It isn't the whole error, since tunnelling, other paths, anharmonic motion and the other atoms' entropy are left out. None is given where a barrier is too low for the theory, or from a molecule that the method binds by under 3kT. They haven't been checked against measurements, and aren't rates of growth or etching.", "tables": [{"of": "Backwards from the path's end over the saddle.", "rates": [{"celsius": 100, "log10_per_second": {"r²SCAN+rVV10": -1.9, "rev-vdW-DF2": -0.6, "RPBE": -0.3}, "spread_in_decades": 1.3}, {"celsius": 200, "log10_per_second": {"r²SCAN+rVV10": 1.1, "rev-vdW-DF2": 2.1, "RPBE": 2.4}, "spread_in_decades": 1.0}, {"celsius": 300, "log10_per_second": {"r²SCAN+rVV10": 3.0, "rev-vdW-DF2": 3.9, "RPBE": 4.1}, "spread_in_decades": 0.9}, {"celsius": 400, "log10_per_second": {"r²SCAN+rVV10": 4.4, "rev-vdW-DF2": 5.2, "RPBE": 5.3}, "spread_in_decades": 0.8}]}]}, "notes": ["In the potential, 4 of the 27 paths that were found reached the product with no saddle."], "states": {"about": "All of these are r²SCAN+rVV10's, unless a key names another method. An atom's number is its place in the cell, and a bonded neighbour is any atom within about 1.3 times the sum of the covalent radii, which at a saddle can be a mere contact. Energies count from the surface before the step, with any arriving gas far away. An imaginary wavenumber is from DFT's curvature along a direction that the optimiser's model gave, so its size is a lower limit. Where a molecule has no bound empty level, its LUMO is a state of its box. A d band's centre is taken from 10 eV below the Fermi level to 5 eV above. The dipole is the whole cell's, and is positive where its positive end is on top.", "in_order": [{"state": "the surface before the step", "is": "a minimum", "bonded_neighbours_Å": {"Mo52": "10 Mo at 2.65 to 3.14", "Mo64": "10 Mo at 2.65 to 3.15"}, "bader_charges_e": {"Mo52": -0.07, "Mo64": -0.07}, "work_function_eV": 4.74, "d_band_centres_from_the_fermi_level_eV": {"Mo52": -0.34, "Mo64": -0.34}, "dipole_e_Å": 0.08}, {"state": "the arriving gas", "is": "a molecule of BCl₃", "lengths_Å": {"B65–Cl66": 1.74}, "bonded_neighbours_Å": {"B65": "Cl66 1.74, Cl67 1.74, Cl68 1.74", "Cl66": "B65 1.74"}, "bader_charges_e": {"B65": 2.12, "Cl66": -0.71}, "homo_lumo_gap_eV": {"r²SCAN+rVV10": 5.6}}, {"state": "the path's start", "is": "a minimum", "energy_eV": -2.37, "lengths_Å": {"B65–Cl66": 1.89, "B65–Mo52": 2.36, "Cl66–Mo64": 3.59}, "bonded_neighbours_Å": {"Mo52": "B65 2.36, Cl66 2.59, 10 Mo at 2.69 to 3.17", "Mo64": "10 Mo at 2.63 to 3.16", "B65": "Cl68 1.88, Cl67 1.88, Cl66 1.89, Mo52 2.36", "Cl66": "B65 1.89, Mo52 2.59"}, "bader_charges_e": {"Mo52": 0.23, "Mo64": -0.04, "B65": 1.1, "Cl66": -0.67, "sum over the atoms from the gas": -0.94}, "work_function_eV": 4.49, "dipole_e_Å": 0.22, "other_bonds_since_the_reactants": "Mo51–Cl68, Mo52–Cl66 and Mo56–Cl67 formed"}, {"state": "the saddle", "is": "a saddle", "energy_eV": -2.3, "lengths_Å": {"B65–Cl66": 2.14, "B65–Mo52": 2.28, "Cl66–Mo64": 3.22}, "imaginary_wavenumber_per_cm": 218, "bonded_neighbours_Å": {"Mo52": "B65 2.28, Cl66 2.52, 10 Mo at 2.65 to 3.18", "Mo64": "10 Mo at 2.65 to 3.15", "B65": "Cl67 1.86, Cl68 1.86, Cl66 2.14, Mo52 2.28", "Cl66": "B65 2.14, Mo52 2.52"}, "bader_charges_e": {"Mo52": 0.26, "Mo64": 0.0, "B65": 0.94, "Cl66": -0.58, "sum over the atoms from the gas": -1.04}, "work_function_eV": 4.52, "dipole_e_Å": 0.2, "other_bonds_since_the_reactants": "Mo51–Cl68 and Mo56–Cl67 formed"}, {"state": "the path's end", "is": "a minimum", "energy_eV": -3.36, "lengths_Å": {"B65–Cl66": 3.67, "B65–Mo52": 2.56, "Cl66–Mo64": 2.56}, "bonded_neighbours_Å": {"Mo52": "Cl66 2.52, B65 2.56, 10 Mo at 2.64 to 3.20", "Mo64": "Cl66 2.56, 10 Mo at 2.66 to 3.16", "B65": "Cl68 1.87, Cl67 1.87, Mo51 2.25, Mo56 2.26, Mo52 2.56", "Cl66": "Mo52 2.52, Mo64 2.56, Mo49 2.56"}, "bader_charges_e": {"Mo52": 0.32, "Mo64": 0.1, "B65": 0.49, "Cl66": -0.64, "sum over the atoms from the gas": -1.5}, "work_function_eV": 4.57, "dipole_e_Å": 0.16, "other_bonds_since_the_reactants": "Mo49–Cl66, Mo51–B65, Mo51–Cl68, Mo52–Cl66, Mo56–B65 and Mo56–Cl67 formed"}]}, "structures": {"about": "Positions in Å of the reacting groups and the atoms that hold them, with the vacuum along +z. The slab is periodic in its plane, so two bonded atoms may be printed a cell apart. The minima and saddles are r²SCAN+rVV10's.", "the path's start": "Mo49 3.62 5.15 12.57; Mo51 5.43 -0.03 12.69; Mo52 4.55 2.56 12.65; Mo56 7.28 2.59 12.69; Mo64 1.80 2.57 12.57; B65 5.68 1.76 14.56; Cl66 4.23 2.79 15.20; Cl67 7.29 2.49 15.23; Cl68 5.53 0.00 15.23", "the saddle": "Mo49 3.62 5.14 12.59; Mo51 5.44 -0.03 12.69; Mo52 4.56 2.55 12.58; Mo56 7.29 2.58 12.69; Mo64 1.80 2.58 12.59; B65 5.61 1.82 14.47; Cl66 3.91 3.02 14.97; Cl67 7.06 2.65 15.26; Cl68 5.30 0.16 15.26", "the path's end": "Mo49 3.62 5.14 12.63; Mo51 5.43 -0.06 12.67; Mo52 4.63 2.54 12.63; Mo56 7.27 2.62 12.67; Mo64 1.82 2.58 12.62; B65 6.24 1.35 14.22; Cl66 3.26 3.47 14.53; Cl67 7.44 2.33 15.26; Cl68 5.21 0.19 15.26"}, "run_times": ["search for the step's paths with the learned potential PET-MAD and D3(BJ) (68 atoms): 472 s on 16 vCPUs (AMD EPYC).", "first guesses at the step's saddles with the learned potential PET-MAD and D3(BJ) (68 atoms): 217 s on 16 vCPUs (AMD EPYC).", "searches for saddles and their ends with a learned potential, and not DFT, 3 runs (68 atoms): 3 to 38 s each on one shared H100.", "turning groups about their bonds, with no energies: 2 s on 4 vCPUs (Intel Xeon).", "relaxations with a learned potential, and not DFT, 2 runs (68 atoms): 19 to 22 s each on one shared H100.", "checks of the proposed structures with the learned potential PET-MAD and D3(BJ), 2 runs (68 atoms): 15 to 49 s each on 8 vCPUs (AMD EPYC).", "r²SCAN+rVV10 relaxation in our DFT code, with the learned potential PET-MAD choosing the steps, 8 runs (64 to 68 atoms): 86 to 501 s each on 16 vCPUs (AMD EPYC, Intel Xeon).", "r²SCAN+rVV10 single point in our DFT code, with a search for lower electronic states, 11 runs (64 to 68 atoms): 455 to 1,541 s each on 16 vCPUs (AMD EPYC, Intel Xeon).", "r²SCAN+rVV10 relaxation of a molecule in our DFT code, with the learned potential PET-MAD choosing the steps (4 atoms): 14 s on 8 vCPUs (AMD EPYC).", "r²SCAN+rVV10 single point of a molecule in our DFT code, with a search for lower electronic states (4 atoms): 14 s on 8 vCPUs (AMD EPYC).", "r²SCAN+rVV10 search for saddles and their ends in our DFT code, with the learned potential PET-MAD choosing the steps (68 atoms): 11,477 s on 16 vCPUs (Intel Xeon).", "search for the lowest product with the learned potential PET-MAD and D3(BJ) (68 atoms): 195 s on 16 vCPUs (AMD EPYC).", "rev-vdW-DF2 single point in our DFT code, with a search for lower electronic states, 2 runs (64 to 68 atoms): 292 to 745 s each on 16 vCPUs (AMD EPYC, AMD EPYC 9755).", "RPBE single point in our DFT code, with a search for lower electronic states, 2 runs (64 to 68 atoms): 344 to 565 s each on 16 vCPUs (AMD EPYC, AMD EPYC 9755).", "rev-vdW-DF2 single point of a molecule in our DFT code, with a search for lower electronic states (4 atoms): 19 s on 8 vCPUs (AMD EPYC).", "RPBE single point of a molecule in our DFT code, with a search for lower electronic states (4 atoms): 11 s on 8 vCPUs (AMD EPYC).", "rev-vdW-DF2 single points on 3 structures in our DFT code, with a search for lower electronic states (68 atoms): 952 s on 16 vCPUs (AMD EPYC).", "RPBE single points on 3 structures in our DFT code, with a search for lower electronic states (68 atoms): 1,035 s on 16 vCPUs (Intel Xeon).", "r²SCAN+rVV10 force constants by finite differences in our DFT code, 4 runs (64 to 68 atoms): 481 to 1,726 s each on 16 vCPUs (AMD EPYC, Intel Xeon).", "r²SCAN+rVV10 force constants by finite differences in our DFT code (4 atoms): 71 s on 8 vCPUs (AMD EPYC)."]}